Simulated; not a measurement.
{"formula": "MnWO4", "space_group": "P2/c", "property": "the electronic and static permittivities, Born charges and optical vibrations at Γ", "method": {"name": "the dielectric response, starting from the crystal as relaxed in revPBE", "program": "our DFT code", "run_in": "revPBE", "as_run": ["Our DFT code calculated the response to a field and the vibrations at Γ by perturbation theory in revPBE, for the relaxed crystal, in its magnetic order. The k-mesh may be coarse for the vibrations. It wasn't refined further, since a small error in their forces would change the static permittivity by under 4%."], "by_quantity": ["birefringence: revPBE, of the electrons alone, at long wavelengths; in size", "refractive index: revPBE, of the electrons alone, at long wavelengths"], "in_general": "Perturbation theory gives the electronic permittivity and, except in most magnets, the Born charges. Where it can't take the ground state's functional, another stands in. Harmonic vibrations give the ions' part. Against measurements, r²SCAN's electronic permittivity was typically 5% off (HSE06's 2%), at worst 31% high or 66% low, and the top frequency 3%. Across 120 crystals, r²SCAN's static permittivity was typically 4% off below 20, and 21% above. Our DFT code gives the electrons' response and force constants. A repeat uses VASP. Our own scripts take slopes where runs give only forces or Berry phases, impose symmetry and sum rules, find the modes, and apply Gonze and Lee's formulas."}, "values": {"electronic_permittivity": 6.69, "static_permittivity": 21.0, "refractive_index": 2.587, "birefringence": 0.32, "lowest_optical_vibration_at_Γ_in_cm⁻¹": 73, "highest_vibration_at_Γ_without_the_longitudinal_shift_in_cm⁻¹": 797, "highest_vibration_at_Γ_with_the_longitudinal_shift_in_cm⁻¹": 804}, "structure": {"cell": {"a": 4.85, "b": 5.899, "c": 5.039, "beta": 91.25}, "sites": [["Mn", "2e", 0, 0.1821, 0.25], ["W", "2f", 0.5, 0.6774, 0.25], ["O", "4g", 0.2471, 0.1316, 0.6016], ["O", "4g", 0.2887, 0.3943, 0.0591]], "relaxed_in": "revPBE", "starting_structure": "a measured one from the Crystallography Open Database"}, "notes_on_the_results": {"notes": ["Our DFT code calculated the response to a field and the vibrations at Γ by perturbation theory in revPBE, for the relaxed crystal, in its magnetic order. The k-mesh may be coarse for the vibrations. It wasn't refined further, since a small error in their forces would change the static permittivity by under 4%.", "Electronic permittivity ε∞, with the ions held: 5.84 along b, and from 6.75 to 7.49 in the plane of a and c, with a mean of 6.69. Well below the gap and above the vibrations, the mean gives a refractive index of 2.587, and the birefringence is 0.320.", "Born charges in e, as means over directions: Mn +2.88 (principal values +2.61, +2.69 and +3.34), W +6.26 (principal values +5.50, +5.68 and +7.61), O1 −2.14 (principal values −4.09, −1.42 and −0.91), O2 −2.43 (principal values −3.97, −2.38 and −0.95).", "Static permittivity, with the ions free and the cell held: 17.5 along b, and from 21.2 to 24.3 in the plane of a and c, with a mean of 21.0. Of the 14.3 that the ions add to the mean, 3.53 comes from the vibration at 233 cm⁻¹ (kinetic energy 86% O and 13% W), 2.15 from that at 141 cm⁻¹ (81% Mn and 13% W) and 1.91 from that at 141 cm⁻¹ (46% Mn and 45% O). The polar vibrations' mean frequency, weighted by what each adds and taken over inverse squares, is 199 cm⁻¹.", "Optical vibrations at Γ, without the longitudinal shift, run from 73 to 797 cm⁻¹, and number 33. The lowest one's kinetic energy is 79% W and 13% Mn, and the highest one's 96% O. With the field that a long polar wave brings, the highest frequency in any direction is 804 cm⁻¹."]}, "run_times": {"this_calculation": ["Our DFT code, revPBE DFPT Γ-point phonons, permittivity and Born charges with their ground state (48 atoms, 30 k-points, 48-point k-mesh for the field's response in a reduced basis, spin-polarised): 63 min on 32 vCPUs (AMD EPYC)."]}}